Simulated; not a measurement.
{"formula": "LaFeGeSi", "space_group": "P2_1/m", "property": "orbital make-up of the electronic states", "method": {"name": "r²SCAN, with Löwdin's projections of the states", "program": "our DFT code", "known_error": "In our tests on 61 crystals, our DFT code and VASP agreed within 0.05 eV on a centre and 1 point on a share nine times in ten, but another choice of orbitals often changes a share by 10 to 60% of itself, and typically moves a centre by 0.1 eV, or by 0.3 for an early metal's d and 0.7 for a metal's p."}, "notes": ["Our DFT code projects the states on free atoms' orbitals, made orthogonal by Löwdin's method, and our own script averages over energy, so counts and shares are approximate.", "A shell's centre is the mean energy of the middle 80% of its filled states, over all its element's atoms, and its marks are the means around their 10% and 90% points. Its count includes its share of the bonds, so a formally empty shell has one too.", "Energies are from the Fermi level, and states are counted down to −12 eV, or −17 for La 5d, Ge 4s, Ge 4p and Si 3p. A shell may have gaps between its marks, so its centre is a mean and needn't be a level. Weight in a distant band can pull a mark far out, and the centre too.", "Densities of states are of both spins, and are converged to about 5%, except beside narrow peaks and in dips. Those at the Fermi level are averaged over about 0.1 eV, so beside a steep edge they take in its tail.", "The rest of the states lies in shells that aren't named, such as most elements' outer s, or in no orbital, as between the atoms. Most metals' empty p shells aren't projected on, so their neighbours' counts and shares take in part of that weight.", "The d shell of La is wide enough to take in part of the neighbours' states, so its weight in the filled states and at the Fermi level can be too high.", "The f shell of La is empty in the free atom, so its count is mixed in from other states, and its weight in the filled states and at the Fermi level depends much on the projection.", "The remaining notes are on the crystal's structure and ground state.", "r²SCAN puts the magnetic metals Cr, Fe and Co too low in energy beside many of their compounds, so one that has been made can seem unstable, most of all where that element is among its competing phases.", "A non-collinear magnetic order, of which none was calculated, may be lower.", "r²SCAN can give a metal moments that are too large, or that the real one lacks, and can choose the wrong order."], "caution": "The crystal's structure or ground state is in some doubt; see the notes after the results.", "values": {"filled_shells": {"La 5d": {"electrons_per_atom": 2.3, "centre_eV": -2.69, "lower_mark_eV": -8.4, "upper_mark_eV": -0.5}, "La 4f": {"electrons_per_atom": 0.2, "centre_eV": -1.77, "lower_mark_eV": -5.6, "upper_mark_eV": -0.2}, "Fe 3d": {"electrons_per_atom": 6.9, "centre_eV": -2.2, "lower_mark_eV": -4.0, "upper_mark_eV": -0.6}, "Ge 4s": {"electrons_per_atom": 1.4, "centre_eV": -8.61, "lower_mark_eV": -10.3, "upper_mark_eV": -5.1}, "Ge 4p": {"electrons_per_atom": 2.8, "centre_eV": -2.75, "lower_mark_eV": -6.8, "upper_mark_eV": -1.0}, "Si 3p": {"electrons_per_atom": 2.9, "centre_eV": -3.5, "lower_mark_eV": -7.4, "upper_mark_eV": -1.1}}, "states_at_the_fermi_level_per_eV_per_atom": 0.38, "mean_states_per_eV_per_atom_in_ranges_from_the_fermi_level": {"−1.5 to 0 eV": 0.74, "−0.3 to 0 eV": 0.52, "0 to 0.3 eV": 0.42, "0 to 1.5 eV": 0.54}, "shares_at_the_fermi_level_percent": {"Fe 3d": 44, "La 5d": 22, "Si 3p": 11, "Ge 4p": 9, "La 4f": 4, "Ge 4s": 1, "the rest": 8}, "states_at_the_fermi_level_per_eV_per_atom_of_its_element": {"La 5d": 0.33, "La 4f": 0.067, "Fe 3d": 0.68, "Ge 4s": 0.022, "Ge 4p": 0.14, "Si 3p": 0.17}}, "structure": {"cell": {"a": 4.454, "b": 4.151, "c": 8.487, "beta": 103.52}, "sites": [["La", "2e", 0.1091, 0.25, 0.2083], ["Fe", "2e", 0.3813, 0.25, 0.6052], ["Ge", "2e", 0.446, 0.25, 0.902], ["Si", "2e", 0.8263, 0.25, 0.5044]], "relaxed_in": "r²SCAN", "starting_structure": "a calculated one from the Open Quantum Materials Database"}, "ground_state": {"method": "r²SCAN", "program": "our DFT code", "energy_above_hull_meV_per_atom": 15, "magnetic_order": "antiferromagnetic"}, "notes_on_the_results": {"notes": ["Within 1.5 eV of the Fermi level the density of states, per eV and atom and averaged over about 0.1 eV, is highest (1.10) at −1.45 eV. Within 1.5 eV of the Fermi level it is lowest (0.38) at the Fermi level.", "The remaining notes are on the crystal's structure and ground state.", "In its magnetic order, a distortion strains the crystal by up to 0.2% and shifts atoms by up to 0.03 Å, which is averaged out in the structure that is given."]}, "run_times": {"this_property": ["Our DFT code, r²SCAN single point with density of states (16 atoms, 180 k-points, 968-point k-mesh for the density of states, spin-polarised): 18 min on 16 vCPUs (AMD EPYC)."]}}